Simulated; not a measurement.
{"formula": "Ba5Mg18Si13", "space_group": "P-62m", "property": "surface energy and work function", "of": {"face": "(1 1 -2 0)", "terminations": ["Ba2Si, with 2 Mg at 0.13 Å beneath it as cut", "2 Mg, with 2 Ba at 0.19 Å beneath it as cut"]}, "method": {"name": "r²SCAN on a slab", "program": "dft", "known_error": "In our r²SCAN tests, work functions were 0.2 eV too low on average and up to 0.7 (37 faces of 16 crystals), and five elements' mean surface energies within 21% of measurement; compounds' are untested."}, "notes": ["The surface stress is rough: in our test on one face of a metal, it went from 0.8 to 1.9 N/m with the mesh and the thickness.", "The slab's two sides differ, so its energy and stress are their means, and any pair of numbers is in the order of the terminations.", "The slab is bare and stoichiometric. A learned potential (PET-OMat) chose its cut and starting positions, from which r²SCAN relaxed it, with its middle held. A reconstruction may have been missed, and no other thickness was tried."], "values": {"mean_surface_energy_J_per_m2": 0.82, "work_function_eV": [2.69, 2.21], "mean_tensile_surface_stress_averaged_over_directions_N_per_m": 1.0, "outer_atoms_move_out_from_slab_middle_A": [{"Ba": -0.11, "Si": 0.02}, {"Mg": -0.18}]}, "structure": {"cell": {"a": 14.515, "c": 4.489}, "sites": [["Ba", "2c", "1/3", "2/3", 0], ["Ba", "3g", 0.1802, 0, 0.5], ["Mg", "3f", 0.559, 0, 0], ["Mg", "3g", 0.7221, 0, 0.5], ["Mg", "6j", 0.1774, 0.8047, 0], ["Mg", "6k", 0.1218, 0.4837, 0.5], ["Si", "1a", 0, 0, 0], ["Si", "3f", 0.3717, 0, 0], ["Si", "3f", 0.8338, 0, 0], ["Si", "6k", 0.167, 0.6925, 0.5]], "relaxed_in": "r²SCAN", "starting_structure": "a calculated one from the Materials Project", "slab": {"atoms": 72, "thickness_A": 14.5, "surface_cell": {"a": 4.49, "b": 25.14, "gamma": 90.0}}}, "ground_state": {"method": "r²SCAN", "program": "dft", "energy_above_hull_meV_per_atom": 3, "magnetic_order": "none"}, "notes_on_the_results": {"notes": ["The cut breaks 14.2 Ba–Mg (3.54 to 3.70 Å), 10.6 Ba–Si (3.37 to 3.45 Å), 7.1 Mg–Mg (3.24 to 3.36 Å), 6.2 Mg–Si (2.72 to 2.83 Å) and 0.9 Si–Si (2.41 Å) bonds per nm², for the two new faces together.", "Another cut of this face gives 0.84 J/m², as the mean of its two sides."]}, "run_times": {"this_property": ["The learned potential PET-OMat, first guess at the structure, which DFT may not use (36 atoms): 16 s on 4 vCPUs (Intel Xeon).", "The learned potential PET-OMat, screening and relaxations of candidate slabs, 4 runs: from 79 s (at most 112 atoms, 1 face) to 5.0 min (at most 112 atoms, 7 faces) on 16 vCPUs, summing to 10 min.", "r²SCAN relaxation in a fixed cell, 5 runs (cell with vacuum): from 80 s (36 atoms, 27 k-points, 6 steps) to 5.2 min (108 atoms, 9 k-points, 7 steps) on 16 vCPUs (Intel Xeon), summing to 16 min.", "r²SCAN single point, 8 runs: from 60 s (36 atoms, 351 k-points) to 9.6 min (108 atoms, 26 k-points, cell with vacuum) on 16 vCPUs (Intel Xeon), summing to 28 min.", "Together these used 14 vCPU-hours.", "These runs were for 5 cuts of its faces together."]}}